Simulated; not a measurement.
{"molecule": "Cu(MeCp)2", "what": "How bis(methylcyclopentadienyl)copper ionises, takes up an electron and breaks into ions, in the gas", "formula": "C12H14Cu", "ligands": {"MeCp": "methylcyclopentadienyl"}, "about": "Each species is calculated as one molecule in vacuum, in its lowest form found. Molecules are chosen to fill series, and some have never been made.", "series": ["The ions of M(MeCp)2, in the gas", "The ions of CuX2, in the gas", "Ions by the loss of MeCp from M(MeCp)2, in the gas", "Ions by the loss of X from CuX2, in the gas"], "method": {"program": "PySCF 2.15.1, with density fitting. Our own code converges most of its orbitals, by direct minimisation, moves the atoms, and does some of its sums in a faster order.", "structures": "Relaxed in ωB97X-D3(BJ) and def2-TZVP (def2-SVP on C and H past 12 atoms), with core potentials beyond Kr, and with diffuse s and p functions for an anion. Differences of its forces gave the harmonic vibrations. Hirshfeld's charges and spins rest on spherical, spin-restricted Hartree–Fock atoms in their ground configurations, with fractional fillings.", "search": "A neutral's shapes, conformers and spins were searched with the learned potential OrbMol-v2, and then with DFT. Each ion was relaxed in its likely spins, first in def2-SVP, from the neutral's structure, from forms that the potential proposed and, with up to 8 atoms, from stretched and bent ones. It's the lowest form that any start reached, even if its bonds changed. Other isomers weren't searched for, and may lie lower.", "energies": "Differences of single points on those structures, with all electrons and scalar relativity (X2C), in x2c-TZVPPall with diffuse s, p and d functions (on H, x2c-TZVPall with a diffuse s). Each electronic state is the lowest found in ωB97X-D3(BJ), and the other methods start from it. Open shells are unrestricted, and so is a singlet where that was found to lower it. The main method is ωB97M-V, whose VV10 term is added after convergence, and B2GP-PLYP is a double hybrid. Each species has the spin that is lowest in ωB97M-V, unless all three other functionals put another lower. PBE0, and r²SCAN more so, tend to spread a hole or an extra electron too widely, which makes such ions too stable. An anion counts only if it holds its electron, in ωB97M-V and at its own structure, since the energy of one that doesn't depends on the basis.", "shared_terms": "Every method's value includes the same spin–orbit shift, from two-component X2C with Boettger's screening, in a split-valence basis, with 30% exact and 70% non-collinear Slater exchange, whose spin part is scaled where a transition metal's spin would otherwise change. In tests that scaling itself lowered a state by up to 0.14 eV (2% of an ionisation energy), and which states had it isn't recorded. The shift can also miss much of a degenerate level's lowering, which matters most in small radicals of heavy metals. Adiabatic values and thresholds are for 0 K, with the same unscaled zero-point energies. Vertical ones have none. An affinity is positive where the anion lies below the neutral.", "neutrals_whose_search_was_refined_in_PBE0-D3(BJ)_in_dft": ["Cu(MeCp)2", "Cu(MeCp)", "MeCp"]}, "checks_against_measurements": ["On 24 measured vertical ionisation energies of transition metals' compounds (d⁰ and d¹⁰ halides and oxides, metallocenes and two carbonyls), ωB97M-V is off by a mean of 0.22 eV (2.3%), which passes the limit of 5% that was set beforehand, as do its trends. It had no case like this one, so this counts as unchecked.", "On 23 measured adiabatic ionisation energies of transition metals' compounds (small oxides, carbonyls, Cp compounds and three monofluorides), ωB97M-V is off by a mean of 0.22 eV (2.9%), which passes the limit of 5% that was set beforehand, as do its trends. It had no case like this one, so this counts as unchecked.", "On 36 measured adiabatic electron affinities of transition metals' compounds (mostly oxides and carbonyls, with only two halides), ωB97M-V is off by a mean of 0.20 eV (9.8%), which passes the limit of 12% that was set beforehand, as do its trends. It had no case like this one, so this counts as unchecked.", "On 14 measured vertical detachment energies (two thirds of them of metal halides' closed-shell anions), ωB97M-V is off by a mean of 0.13 eV (2.7%), but that is too few to judge. It gave no value for 1 more. Its mean signed error is -2.0%, and its largest is 0.22 eV. Its differences between related molecules are 17% off, and 5 of the 5 that are clearly not zero have the right sign. The other methods' mean errors are PBE0-D3(BJ) 11.1% on 14, r²SCAN-D4 15.0% on 14, B2GP-PLYP-D3(BJ) 5.4% on 14, CCSD(T) 1.2% on 14.", "On 16 measured thresholds of dissociative ionisation (of halomethanes, three hydrides and three carbonyls), ωB97M-V is off by a mean of 0.25 eV (2.1%), which passes the limit of 3% that was set beforehand, as do its trends. It had no case like this one, so this counts as unchecked.", "Vertical affinities and the other thresholds have no check of their own."], "check_of_the_search": "120 of these molecules, of up to 25 atoms, were drawn at random and calculated again from other starts, with twice the search. Of 63 main-group ones, 59 kept their ionisation energies and adiabatic affinity within 0.05 eV (about 0.5% of an ionisation energy), and in 1 a value changed by over 0.2 eV or only one search found the ion. Of 57 with a transition metal, 54 kept their ionisation energies and adiabatic affinity within 0.05 eV (about 0.5% of an ionisation energy), and in none a value changed by over 0.2 eV or only one search found the ion.", "check_in_a_second_code": "Psi4 1.11 repeated ωB97M-V's single points for 56 small molecules drawn at random, from its own first guess and with no search for the electronic state. Of 99 adiabatic ionisation energies and affinities, 88 agree within 0.02 eV (about 0.2% of an ionisation energy, or 1% of an affinity), and 9 differ by over 0.1 eV. In 8 of those Psi4's total energies are the higher, as they would be if it stopped in a higher state. The median difference is 0.3 meV. ", "doubts": ["Some of these results are doubtful; see the notes after them."], "ionisation": {"vertical_ionisation_energy": {"eV": {"ωB97M-V": 6.96, "PBE0-D3(BJ)": 6.84, "r²SCAN-D4": 6.68, "B2GP-PLYP-D3(BJ)": 6.43}, "agreement": "They agree on its sign, and span 0.53 eV (8% of ωB97M-V's).", "of_which_eV": {"spin–orbit": 0.0}}, "adiabatic_ionisation_energy": {"eV": {"ωB97M-V": 6.57, "PBE0-D3(BJ)": 6.44, "r²SCAN-D4": 6.27, "B2GP-PLYP-D3(BJ)": 5.84}, "agreement": "They agree on its sign, and span 0.73 eV (11% of ωB97M-V's).", "of_which_eV": {"zero-point": 0.02, "spin–orbit": 0.0}}, "the_ion's_relaxation_from_the_neutral's_structure_in_ωB97M-V_eV": -0.41, "the_orbital_that_is_emptied_in_ωB97M-V": {"percent_on": {"C 2p": 77, "Cu 3d": 20}, "rms_radius_Å": 2.2, "note": "One of the two states is a broken-symmetry singlet, which can make this orbital too local.", "without_that_electron_it_is_a": "singlet"}}, "attachment": {"vertical_electron_affinity": {"eV": {"ωB97M-V": 1.63, "PBE0-D3(BJ)": 1.45, "r²SCAN-D4": 1.35, "B2GP-PLYP-D3(BJ)": 2.14}, "agreement": "They agree on its sign, and span 0.79 eV (48% of ωB97M-V's).", "of_which_eV": {"spin–orbit": 0.0}}, "adiabatic_electron_affinity": {"eV": {"ωB97M-V": 2.05, "PBE0-D3(BJ)": 1.89, "r²SCAN-D4": 1.72, "B2GP-PLYP-D3(BJ)": 2.57}, "agreement": "They agree on its sign, and span 0.85 eV (41% of ωB97M-V's).", "of_which_eV": {"zero-point": 0.08, "spin–orbit": 0.0}}, "anion's_vertical_detachment_energy": {"eV": {"ωB97M-V": 2.77, "PBE0-D3(BJ)": 2.51, "r²SCAN-D4": 2.33, "B2GP-PLYP-D3(BJ)": 3.68}, "agreement": "They agree on its sign, and span 1.35 eV (49% of ωB97M-V's).", "of_which_eV": {"spin–orbit": -0.01}}, "the_ion's_relaxation_from_the_neutral's_structure_in_ωB97M-V_eV": -0.34, "the_extra_electron's_orbital_in_the_relaxed_anion_in_ωB97M-V": {"percent_on": {"C 2p": 72, "Cu 3d": 24}, "rms_radius_Å": 2.1, "without_that_electron_it_is_a": "doublet"}}, "breaking": {"a_threshold_is": "The least energy that an electron has to bring, for two parts at rest in their lowest forms. An ion can appear later than that, since no barrier or rate of breaking is calculated, and attachment happens only at the molecule's resonances, which aren't calculated either. A negative threshold means that the step gives out energy. To break a bond into neutrals or an ion pair, an electron usually has to excite the molecule first, which can take several eV more than the energy given. Only the breaks that are listed were calculated, and another, such as one within a ligand or the loss of H2 or HX, may need less.", "breaks": [{"parts": [{"species": "Cu(MeCp)", "name": "(methylcyclopentadienyl)copper", "spins": {"Cu(MeCp)": "singlet", "Cu(MeCp)⁺": "doublet", "Cu(MeCp)⁻": "doublet"}, "in_ωB97M-V_eV": {"adiabatic ionisation energy": 7.21, "adiabatic electron affinity": 0.71}}, {"species": "MeCp", "name": "methylcyclopentadienyl radical", "spins": {"MeCp": "doublet", "MeCp⁺": "triplet", "MeCp⁻": "singlet"}, "in_ωB97M-V_eV": {"adiabatic ionisation energy": 8.0, "adiabatic electron affinity": 1.6}}], "thresholds": [{"bond dissociation energy at 0 K": "Cu(MeCp)2 → Cu(MeCp) + MeCp", "eV": {"ωB97M-V": 1.97, "PBE0-D3(BJ)": 2.21, "r²SCAN-D4": 2.58, "B2GP-PLYP-D3(BJ)": 1.7}, "agreement": "They agree on its sign, and span 0.88 eV (45% of ωB97M-V's).", "of_which_eV": {"zero-point": -0.09, "spin–orbit": 0.0}}, {"dissociative ionisation": "e⁻ + Cu(MeCp)2 → Cu(MeCp)⁺ + MeCp + 2 e⁻", "eV": {"ωB97M-V": 9.17, "PBE0-D3(BJ)": 9.32, "r²SCAN-D4": 9.61, "B2GP-PLYP-D3(BJ)": 8.99}, "agreement": "They agree on its sign, and span 0.62 eV (7% of ωB97M-V's).", "of_which_eV": {"zero-point": -0.13, "spin–orbit": 0.0}, "dissociation_energy_of_Cu(MeCp)2⁺_into_these_in_ωB97M-V_eV": 2.6}, {"dissociative ionisation": "e⁻ + Cu(MeCp)2 → Cu(MeCp) + MeCp⁺ + 2 e⁻", "eV": {"ωB97M-V": 9.97, "PBE0-D3(BJ)": 10.11, "r²SCAN-D4": 10.43, "B2GP-PLYP-D3(BJ)": 9.58}, "agreement": "They agree on its sign, and span 0.85 eV (9% of ωB97M-V's).", "of_which_eV": {"zero-point": -0.06, "spin–orbit": 0.0}, "dissociation_energy_of_Cu(MeCp)2⁺_into_these_in_ωB97M-V_eV": 3.39}, {"dissociative attachment": "e⁻ + Cu(MeCp)2 → Cu(MeCp)⁻ + MeCp", "eV": {"ωB97M-V": 1.25, "PBE0-D3(BJ)": 1.33, "r²SCAN-D4": 1.51, "B2GP-PLYP-D3(BJ)": 0.9}, "agreement": "They agree on its sign, and span 0.61 eV (49% of ωB97M-V's).", "of_which_eV": {"zero-point": -0.14, "spin–orbit": 0.0}, "dissociation_energy_of_Cu(MeCp)2⁻_into_these_in_ωB97M-V_eV": 3.31}, {"dissociative attachment": "e⁻ + Cu(MeCp)2 → Cu(MeCp) + MeCp⁻", "eV": {"ωB97M-V": 0.37, "PBE0-D3(BJ)": 0.66, "r²SCAN-D4": 1.08, "B2GP-PLYP-D3(BJ)": 0.05}, "agreement": "They leave its sign open, as one is within 0.05 eV of zero, and span 1.03 eV (278% of ωB97M-V's).", "of_which_eV": {"zero-point": -0.11, "spin–orbit": 0.0}, "dissociation_energy_of_Cu(MeCp)2⁻_into_these_in_ωB97M-V_eV": 2.42}, {"ion pair": "e⁻ + Cu(MeCp)2 → Cu(MeCp)⁺ + MeCp⁻ + e⁻", "eV": {"ωB97M-V": 7.57, "PBE0-D3(BJ)": 7.78, "r²SCAN-D4": 8.11, "B2GP-PLYP-D3(BJ)": 7.34}, "agreement": "They agree on its sign, and span 0.77 eV (10% of ωB97M-V's).", "of_which_eV": {"zero-point": -0.15, "spin–orbit": 0.0}}]}], "notes": ["In ωB97M-V the lowest dissociative ionisation here is e⁻ + Cu(MeCp)2 → Cu(MeCp)⁺ + MeCp + 2 e⁻, at 9.17 eV. It's the lowest in the other methods too.", "In ωB97M-V the lowest dissociative attachment here is e⁻ + Cu(MeCp)2 → Cu(MeCp) + MeCp⁻, at 0.37 eV. It's the lowest in the other methods too."]}, "structures": [{"species": "Cu(MeCp)2", "spin": "doublet", "⟨S²⟩_in_ωB97M-V": 0.78, "in_ωB97X-D3(BJ)": {"parts": [{"part": "Cu", "count": 1, "Hirshfeld_charge_e": 0.48, "Hirshfeld_spin": 0.3}, {"part": "MeCp", "count": 1, "distances_Å": {"Cu–C": [2.053, 2.066, 2.62, 2.629, 2.918]}, "Hirshfeld_charge_e": -0.18, "Hirshfeld_spin": 0.48}, {"part": "MeCp", "count": 1, "distances_Å": {"Cu–C": [2.192, 2.203, 2.224, 2.231, 2.24]}, "Hirshfeld_charge_e": -0.29, "Hirshfeld_spin": 0.22}], "angles_degrees": {"MeCp–Cu–MeCp": [147]}, "zero_point_energy_eV": 6.045, "atoms_Å": "Cu 0.000 0.000 0.000; C -1.184 -0.997 2.473; C -2.056 -0.865 1.374; C -3.036 -1.879 0.872; C -1.842 0.447 0.789; C -0.822 1.096 1.547; C -0.422 0.176 2.589; H -1.076 -1.895 3.084; H -2.997 -1.958 -0.226; H -2.839 -2.873 1.300; H -4.068 -1.593 1.141; H -2.498 0.918 0.055; H -0.553 2.152 1.495; H 0.367 0.364 3.319; C 1.840 -1.260 -0.039; C 0.802 -1.985 -0.661; C 0.254 -3.318 -0.235; C 0.363 -1.209 -1.792; C 1.172 -0.039 -1.889; C 2.058 -0.045 -0.783; H 2.377 -1.561 0.861; H 0.852 -4.146 -0.651; H -0.782 -3.450 -0.581; H 0.259 -3.417 0.862; H -0.426 -1.503 -2.486; H 1.099 0.733 -2.655; H 2.806 0.715 -0.554"}}, {"species": "Cu(MeCp)2⁺", "spin": "triplet", "⟨S²⟩_in_ωB97M-V": 2.01, "spins_relaxed": ["singlet", "triplet"], "electronic_energies_of_other_low_spins_over_this_one_eV": {"singlet": {"ωB97M-V": 0.02, "PBE0-D3(BJ)": 0.1, "r²SCAN-D4": 0.13, "B2GP-PLYP-D3(BJ)": -0.2}}, "starts_relaxed": {"by the learned potential": 66, "by DFT": 6}, "in_ωB97X-D3(BJ)": {"parts": [{"part": "Cu", "count": 1, "Hirshfeld_charge_e": 0.59, "Hirshfeld_spin": 0.51}, {"part": "MeCp", "count": 2, "distances_Å": {"Cu–C": [2.184, 2.189, 2.19, 2.2, 2.213]}, "Hirshfeld_charge_e": 0.2, "Hirshfeld_spin": 0.75}], "angles_degrees": {"MeCp–Cu–MeCp": [178]}, "zero_point_energy_eV": 6.066, "atoms_Å": "Cu 0.000 0.000 0.000; C 0.342 -0.055 2.162; C 0.497 1.307 1.715; C 1.720 2.151 1.860; C -0.760 1.714 1.150; C -1.671 0.638 1.262; C -0.984 -0.465 1.894; H 1.116 -0.652 2.645; H 1.687 2.678 2.829; H 2.635 1.542 1.846; H 1.780 2.913 1.070; H -0.973 2.697 0.728; H -2.712 0.636 0.936; H -1.419 -1.438 2.126; C -0.300 -1.483 -1.598; C 1.028 -1.639 -1.073; C 1.600 -2.875 -0.459; C 1.724 -0.395 -1.292; C 0.847 0.496 -1.951; C -0.415 -0.182 -2.142; H -1.076 -2.249 -1.592; H 2.058 -3.496 -1.248; H 2.386 -2.637 0.271; H 0.823 -3.480 0.029; H 2.758 -0.194 -1.012; H 1.078 1.513 -2.269; H -1.297 0.240 -2.626"}}, {"species": "Cu(MeCp)2⁻", "spin": "singlet", "starts_relaxed": {"by the learned potential": 26, "by DFT": 3}, "in_ωB97X-D3(BJ)": {"parts": [{"part": "Cu", "count": 1, "Hirshfeld_charge_e": 0.4}, {"part": "MeCp", "count": 1, "distances_Å": {"Cu–C": [2.068, 2.304, 2.594, 2.889, 3.028]}, "Hirshfeld_charge_e": -0.71}, {"part": "MeCp", "count": 1, "distances_Å": {"Cu–C": [2.13, 2.166, 2.629, 2.671, 2.91]}, "Hirshfeld_charge_e": -0.7}], "angles_degrees": {"MeCp–Cu–MeCp": [140]}, "zero_point_energy_eV": 5.969, "atoms_Å": "Cu 0.000 0.000 0.000; C -1.517 -1.252 2.302; C -2.165 -0.915 1.097; C -3.014 -1.823 0.246; C -1.849 0.454 0.807; C -0.986 0.934 1.861; C -0.795 -0.127 2.775; H -1.528 -2.246 2.761; H -2.515 -2.070 -0.708; H -3.217 -2.771 0.770; H -3.989 -1.364 -0.001; H -2.356 1.076 0.062; H -0.639 1.963 1.984; H -0.167 -0.094 3.670; C 1.535 -1.418 -0.570; C 0.611 -2.340 -1.135; C 0.196 -3.654 -0.529; C 0.095 -1.758 -2.317; C 0.673 -0.478 -2.496; C 1.574 -0.249 -1.414; H 2.180 -1.610 0.292; H 1.066 -4.256 -0.213; H -0.382 -4.255 -1.250; H -0.439 -3.502 0.363; H -0.674 -2.207 -2.953; H 0.471 0.214 -3.317; H 2.287 0.576 -1.335"}}], "notes_on_the_results": {"doubts": ["The double hybrid lies 0.91 eV outside the other functionals' range for the anion's vertical detachment energy. Either side may be wrong, as where one determinant describes a species badly.", "The methods disagree on the spin of Cu(MeCp)2⁺: the singlet is lower in B2GP-PLYP-D3(BJ), by up to 0.20 eV. The relaxed Cu(MeCp)2⁺ is taken as the triplet in every method.", "The methods disagree on the spin of MeCp⁺: the singlet is lower in ωB97M-V, by up to 0.04 eV. The relaxed MeCp⁺ is taken as the triplet in every method.", "In ωB97M-V, Cu(MeCp)2⁺ at the neutral's structure is a mixture of spins (⟨S²⟩ is 0.48, against 0.00 for a pure singlet), and no energy is corrected for that.", "In B2GP-PLYP-D3(BJ), Cu(MeCp)2 at the anion's structure slid away from the electronic state that it started in."]}, "run_times": ["ωB97X-D3(BJ) relaxations of a neutral species, with its vibrations, and its single points in four functionals and with spin–orbit coupling, and its ions at that structure, its Hartree–Fock orbitals and its dipole in small fields, in PySCF (27 atoms): 3,825 s on 16 vCPUs (Intel Xeon).", "search over the ions' shapes, conformers and spins, with the learned potential OrbMol-v2, 3 runs (13 to 27 atoms): 33 to 493 s each on 4 vCPUs (AMD EPYC).", "ωB97X-D3(BJ) relaxations of a cation, with its vibrations, and its single points in four functionals and with spin–orbit coupling, in PySCF (27 atoms): 3,447 s on 16 vCPUs (AMD EPYC).", "ωB97X-D3(BJ) relaxations of an anion, with its vibrations, and its single points in four functionals and with spin–orbit coupling, in PySCF (27 atoms): 2,783 s on 16 vCPUs (AMD EPYC).", "ωB97X-D3(BJ) relaxations of a neutral species, with its vibrations, and its single points in four functionals and with spin–orbit coupling, and its ions at that structure, its Hartree–Fock orbitals and its dipole in small fields, in PySCF (14 atoms): 580 s on 8 vCPUs (Intel Xeon).", "ωB97X-D3(BJ) relaxations of a cation, with its vibrations, and its single points in four functionals and with spin–orbit coupling, in PySCF (14 atoms): 594 s on 8 vCPUs (AMD EPYC).", "ωB97X-D3(BJ) relaxations of an anion, with its vibrations, and its single points in four functionals and with spin–orbit coupling, in PySCF (14 atoms): 885 s on 8 vCPUs (AMD EPYC).", "ωB97X-D3(BJ) relaxations of a neutral species, with its vibrations, and its single points in four functionals and with spin–orbit coupling, and its ions at that structure, its Hartree–Fock orbitals and its dipole in small fields, in PySCF (13 atoms): 669 s on 4 vCPUs (AMD EPYC).", "ωB97X-D3(BJ) relaxations of a cation, with its vibrations, and its single points in four functionals and with spin–orbit coupling, in PySCF (13 atoms): 481 s on 4 vCPUs (AMD EPYC).", "ωB97X-D3(BJ) relaxations of an anion, with its vibrations, and its single points in four functionals and with spin–orbit coupling, in PySCF (13 atoms): 534 s on 4 vCPUs (AMD EPYC).", "a repeat of two charges' ωB97M-V single points, for the orbital between them, in PySCF (27 atoms): 570 s on 16 vCPUs (Intel Xeon)."]}